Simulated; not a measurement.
{"formula": "CaRh2P2", "space_group": "P3_221", "property": "band gap", "method": {"name": "HSE06, without phonons or spin–orbit coupling, but for the values that name the coupling", "program": "dft", "known_error": "In our tests on 13 compounds of Ru, Rh or Os without moments, to which it gave under 2.3 eV, HSE06's gap was always wider than the measured one, by 0.35 eV on average."}, "notes": ["HSE06's band edges were sought on its k-mesh, at points where the ground state's bands lie at or near their edges, and where its own levels pointed to a narrower gap. So a place that symmetry doesn't fix is usually taken from those bands, and is only rough.", "The change that spin–orbit coupling makes to the gap is from HSE06 made self-consistent with it.", "Coordinates of k are in the reciprocal axes of the conventional cell."], "caution": "The crystal's structure or ground state is in some doubt; see the notes after the results.", "values": {"band_gap_eV": 0.42, "gap_type": "indirect", "valence_top_at": "near k = (0.3, 0, 0.04)", "conduction_bottom_at": "Γ", "least_direct_gap_eV": 0.7, "least_direct_gap_at": "near k = (0.08, 0, 0.06)", "band_gap_with_spin_orbit_eV": 0.41, "conduction_bottom_with_spin_orbit_at": "near k = (0.02, 0, 0)", "least_direct_gap_with_spin_orbit_eV": 0.63}, "structure": {"cell": {"a": 6.617, "c": 6.97}, "sites": [["Ca", "3a", 0.3965, 0, "2/3"], ["Rh", "3a", 0.8671, 0, "2/3"], ["Rh", "3b", 0.4781, 0, "1/6"], ["P", "6c", 0.1114, 0.7732, 0.0423]], "relaxed_in": "r²SCAN", "starting_structure": "a calculated one from the Open Quantum Materials Database"}, "ground_state": {"method": "r²SCAN", "program": "dft", "energy_above_hull_meV_per_atom": 0, "band_gap_eV": 0.17, "magnetic_order": "none"}, "notes_on_the_results": {"notes": ["The remaining notes are on the crystal's structure and ground state.", "Learned potentials relaxed some other structures of this formula and put them higher, and DFT didn't calculate them, so one may still be lower."]}, "run_times": {"this_property": ["HSE06 single point with band energies, 5 runs (15 atoms): from 42 s (36 k-points, bands at 3 k-points) to 77 s (4×4×4 k-mesh, bands at 14 k-points) on 16 vCPUs (AMD EPYC), summing to 4.7 min.", "r²SCAN+SOC single point with band energies (15 atoms, 4×4×4 k-mesh, with a search for the band edges over many further k-points): 19 s on 16 vCPUs (AMD EPYC).", "HSE06+SOC single point with band energies, 4 runs (15 atoms, 36 k-points): from 3.6 min (bands at 3 k-points) to 6.7 min (bands at 12 k-points) on 32 vCPUs (AMD EPYC), summing to 21 min.", "Together these used 13 vCPU-hours."]}}